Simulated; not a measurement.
{"title": "On α-AlF₃(01-12) with one added AlF₃ unit, AlCl(CH₃)₂ hands one Cl to one Al atom that has 1 already, and leaves with one of the surface's halogen atoms", "sort": "barrier of a ligand exchange", "process": "A model of a step in thermal atomic layer etching. Materials and reagents are varied systematically, so this pair needn't be a known or workable etch.", "equation": "F* + AlCl(CH₃)₂ → Cl* + AlF(CH₃)₂", "notation": "A star marks what is bound to the surface. Each gas is the one written molecule, though some would condense or form dimers, as those of Al and Ga do strongly.", "surface": "α-AlF₃(01-12) with one added AlF₃ unit. The reacting atom is the added Al. Before any exchange it has 5 F as neighbours, of which 1 F is terminal. Only paths that hand the ligand to that atom were searched. It already carries 1 Cl in place of as many of the surface's F, in the lowest form that a search with the potential and DFT's relaxations found.", "series": [{"series": "On fluorides and fluorinated surfaces, AlCl(CH₃)₂ hands one Cl to a metal atom that has 1 already, and leaves with one of the surface's halogen atoms", "what_changes": "the surface", "here": "α-AlF₃(01-12) with one added AlF₃ unit"}, {"series": "On surfaces of AlF₃, AlCl(CH₃)₂ hands one Cl to a metal atom that has 1 already, and leaves with one of the surface's halogen atoms", "what_changes": "the face or the site", "here": "α-AlF₃(01-12) with one added AlF₃ unit"}, {"series": "On α-AlF₃(01-12) with one added AlF₃ unit, a reagent hands one Cl to one Al atom that has 1 already, and leaves with one of the surface's halogen atoms", "what_changes": "the reagent", "here": "AlCl(CH₃)₂"}, {"series": "On α-AlF₃(01-12) with one added AlF₃ unit, AlCl(CH₃)₂ hands one Cl after another to one Al atom", "what_changes": "the number that the atom has already", "here": 1}], "method": {"slab": "The slab was cut from the crystal, at r²SCAN+rVV10's lattice, as a stoichiometric and nonpolar one whose ending the learned potential PET-MAD chose. Both its sides were relaxed in r²SCAN+rVV10 before its lowest atoms were held. One formula unit was then put on top, in the lowest place that the potential found, as a model of a rough surface. For this record DFT relaxed all but the 56 held atoms of the slab's 196 (Al₄₉ClF₁₄₆), in a periodic cell of 13.87 by 13.87 Å at 88° (1.92 nm²) that is 27.5 Å high.", "dft": "Plane-wave PAW DFT, with a cutoff of 570 eV (around which the plane waves fade out), the Γ point alone, Gaussian smearing of 0.02 eV and a dipole correction. Each gas is one molecule in a box, at the same cutoff. Structures were converged on r²SCAN+rVV10's own forces, to 0.03 eV/Å unless a doubt says otherwise, by our optimiser, in which a learned potential only chooses the next point. Each energy is then a single point with a search for lower electronic states, magnetic ones included. The values in HSE06-D3(BJ), rev-vdW-DF2, RPBE and ωB97M-V are such single points on r²SCAN+rVV10's structures, and not those methods' own minima or saddles. RPBE has no dispersion term, so can put a state that dispersion binds, as it does a large adsorbed molecule, far too high.", "search": "Paths were searched with the potential PET-MAD (PET-MAD-S 1.6, learned from r²SCAN without spin), with D3(BJ) added. From 16 choices of reacting atoms it relaxed 224 poses with the bonds half made, tried to climb from 44 of them to saddles, and drove the bonds from 20 other starts, and found 24 paths, repeats included. The choices were of these sorts: Al goes to a bridging F of the same Al atom; Al goes to a bridging F that isn't bonded to that Al atom. 7 of the lowest paths were then tried in DFT. The record gives one that runs downhill from the gas if there is one, and otherwise the lowest, preferring those without side reactions. Each saddle has a negative curvature in DFT, and was followed down on both sides. A lower path, or another reaction altogether, may exist. Any barrier between the gas and the path's start wasn't searched for in DFT. Where a path's products lie above its saddle, it was ranked mostly by their energy in the potential. The potential also searched for deeper bound states, from about 30 starts in which the ligand had already passed. By the potential, none was deep enough for its rise to the products to exceed the path's largest.", "zero_point_terms": "They are harmonic, from the vibrations of 16 atoms at and around the reacting bonds, with all the others held. None is given for a value whose free molecule isn't wholly among those atoms.", "warnings": "The optimiser's points go through the program's interface for dynamics, which can warn of a trajectory's energy whenever the search jumps to an unrelated structure. A real change of electronic state at a given structure shows against its single point, and is then listed as a doubt."}, "known_errors": ["This sort missed our check against the temperatures at which chlorosilanes begin to exchange Cl for F on fluoride powders, which tests only an order. Over 14 cases, the path's highest point over the free reagent in r²SCAN+rVV10 put 16 of 22 like pairs (73%) in the measured order, where the mark was 75% and chance gives 50%. No other reagent or sort of surface was tested. Si(CH₃)₄, which doesn't react, lay above SiCl₄ on 5 of the 5 fluorides that have both values, where the mark was 5 of 6. No single step's measured barrier was found.", "A search with twice the effort and another seed led DFT to a highest saddle or a product over 0.1 eV lower in 8 of 28 repeated cases (by up to 1.19 eV), and to another sort of outcome in 3. On bare oxides alone, it found a lower one in 4 of 7. A finer k-mesh changed 14 cases' energies by 0.003 eV on average (0.4% of their mean size), and by at most 0.01.", "Molecules and crystals passed our check of the changes between like cases, against measured or tabulated enthalpies, which include the vibrations that these energies lack. r²SCAN+rVV10's mean errors, with their shares of the enthalpies' mean size, were 0.17 eV (5%) for 19 sublimations of halides, 0.10 eV (9%) for 13 gaseous dimers and adducts, 0.31 eV (33%) for 9 gas reactions that each exchange two to four F for Cl (half of it from InF₃ alone) and 0.33 eV (35%) for 4 reactions that form gaseous acetylacetonates. In the first two groups its values mostly lie above the enthalpies. On r²SCAN+rVV10's structures the four shares were 4, 8, 50 and 52% in HSE06-D3(BJ); 11, 10, 39 and 46% in rev-vdW-DF2; 43, 42, 41 and 53% in RPBE; 4, 5, 35 and 24% in ωB97M-V.", "Energies are electronic ones, extrapolated to no smearing, with no zero-point, thermal or entropy terms and no spin–orbit coupling. They hold for this slab and coverage, and the slab's size wasn't varied for this case."], "doubts": ["Some of these results are doubtful; see the notes after them."], "reacting_bonds": {"site_and_mechanism": "Al goes to a bridging F of the same Al atom", "bonds_to_form": ["Cl198–Al193", "Al197–F194"], "bonds_to_break": ["Al197–Cl198"], "bonds_free_to_break_or_stay": ["F194–Al47", "F194–Al193"]}, "outcome": "Two saddles were found on the path. The step's largest rise is from the path's end to the products apart.", "values": [{"quantity": "barrier, for a part of the step", "definition": "The energy of saddle 2 less that of the adsorbed complex. It's the path's largest rise from a minimum to a later saddle. The path itself starts 0.19 eV above the latter, and no barrier between those two was calculated.", "eV": {"r²SCAN+rVV10": 2.72, "HSE06-D3(BJ)": 2.68, "rev-vdW-DF2": 2.49, "RPBE": 2.3, "ωB97M-V": 2.68}, "agreement": "The slab's 4 methods with dispersion span 0.23 eV, or 8% of r²SCAN+rVV10's value.", "zero_point_term_to_add_eV": {"r²SCAN+rVV10": -0.04}}, {"quantity": "saddle's energy from the gas, for a part of the step", "definition": "The energy of saddle 2 less that of the reactants apart. It's negative where the saddle lies below the gas's level.", "eV": {"r²SCAN+rVV10": 0.5, "HSE06-D3(BJ)": 0.53, "rev-vdW-DF2": 0.58, "RPBE": 1.33, "ωB97M-V": 0.52}, "agreement": "The slab's 4 methods with dispersion agree on the sign, and span 0.08 eV, or 16% of r²SCAN+rVV10's value. RPBE, without dispersion, has the same sign as r²SCAN+rVV10."}, {"quantity": "reverse barrier, for a part of the step", "definition": "The energy of saddle 2 less that of the path's end. It's the largest such rise on the way back from the path's end.", "eV": {"r²SCAN+rVV10": 3.0, "HSE06-D3(BJ)": 2.95, "rev-vdW-DF2": 2.74, "RPBE": 2.45, "ωB97M-V": 2.96}, "agreement": "The slab's 4 methods with dispersion span 0.26 eV, or 9% of r²SCAN+rVV10's value.", "zero_point_term_to_add_eV": {"r²SCAN+rVV10": -0.03}}, {"quantity": "largest rise", "definition": "Each method's own largest rise from one state to a later one, between the reactants and the products, among the states that it calculated. In r²SCAN+rVV10 it's from the path's end to the products apart.", "eV": {"r²SCAN+rVV10": 2.82, "HSE06-D3(BJ)": 2.68, "rev-vdW-DF2": 2.49, "RPBE": 2.3, "ωB97M-V": 2.73}, "agreement": "The slab's 4 methods with dispersion span 0.33 eV, or 12% of r²SCAN+rVV10's value."}, {"quantity": "adsorption energy", "definition": "The energy of the adsorbed complex less that of the reactants apart. It's negative where the gas binds. That state is a chemically bound adduct, with Al197–F179 formed. Only places near the reacting sites were searched.", "eV": {"r²SCAN+rVV10": -2.21, "HSE06-D3(BJ)": -2.15, "rev-vdW-DF2": -1.91, "RPBE": -0.97, "ωB97M-V": -2.16}, "agreement": "The slab's 4 methods with dispersion agree on the sign, and span 0.30 eV, or 14% of r²SCAN+rVV10's value. RPBE, without dispersion, has the same sign as r²SCAN+rVV10."}, {"quantity": "reaction energy", "definition": "The energy of the products apart less that of the reactants apart. It's negative where the step releases energy. The surface after was relaxed from this path's end, and may not be in its lowest form.", "eV": {"r²SCAN+rVV10": 0.33, "HSE06-D3(BJ)": 0.26, "rev-vdW-DF2": 0.25, "RPBE": 0.36, "ωB97M-V": 0.29}, "agreement": "The slab's 4 methods with dispersion agree on the sign, and span 0.08 eV, or 24% of r²SCAN+rVV10's value. RPBE, without dispersion, has the same sign as r²SCAN+rVV10."}, {"quantity": "reaction energy before anything leaves", "definition": "The energy of the path's end less that of the reactants apart.", "eV": {"r²SCAN+rVV10": -2.49, "HSE06-D3(BJ)": -2.42, "rev-vdW-DF2": -2.17, "RPBE": -1.13, "ωB97M-V": -2.45}, "agreement": "The slab's 4 methods with dispersion agree on the sign, and span 0.32 eV, or 13% of r²SCAN+rVV10's value. RPBE, without dispersion, has the same sign as r²SCAN+rVV10."}, {"quantity": "desorption energy of what leaves", "definition": "The energy of the products apart less that of the path's end. It includes the surface's relaxation afterwards, and no barrier to it was searched for.", "eV": {"r²SCAN+rVV10": 2.82, "HSE06-D3(BJ)": 2.68, "rev-vdW-DF2": 2.42, "RPBE": 1.49, "ωB97M-V": 2.73}, "agreement": "The slab's 4 methods with dispersion agree on the sign, and span 0.40 eV, or 14% of r²SCAN+rVV10's value. RPBE, without dispersion, has the same sign as r²SCAN+rVV10."}, {"quantity": "reaction energy once the surface has settled", "definition": "The same equation's energy, with the surface after in the lowest form that a separate search found for the ligand on that atom. It was relaxed by DFT, at a cutoff of 570 eV throughout, and no path to it was calculated. This record's doubts don't cover that form. In that form the metal atom has moved by 3.6 Å, and the value includes that.", "eV": {"r²SCAN+rVV10": 0.25, "rev-vdW-DF2": 0.16, "RPBE": 0.32, "HSE06-D3(BJ)": 0.22, "ωB97M-V": 0.2}, "agreement": "The slab's 4 methods with dispersion agree on the sign, and span 0.09 eV, or 36% of r²SCAN+rVV10's value. RPBE, without dispersion, has the same sign as r²SCAN+rVV10."}], "notes": ["Where two minima follow each other on the path, the saddle between them wasn't located. They can differ in conformation or in bonding.", "No rate is given, since the barrier or the vibrations that were calculated don't support one."], "states": {"about": "All of these are r²SCAN+rVV10's, unless a key names another method. An atom's number is its place in the cell, and a bonded neighbour is any atom within about 1.3 times the sum of the covalent radii, which at a saddle can be a mere contact. Energies count from the surface before the step, with any arriving gas far away. An imaginary wavenumber is from DFT's curvature along a direction that the optimiser's model gave, so its size is a lower limit. A slab's gap and edges are those of the whole thin slab at its k-points, surface states and underside included, so they aren't the material's own. Where a molecule has no bound empty level, its LUMO is a state of its box. The dipole is the whole cell's, and is positive where its positive end is on top.", "in_order": [{"state": "the surface before the step", "is": "a minimum", "lengths_Å": {"F194–Al47": 1.84, "F194–Al193": 1.85}, "bonded_neighbours_Å": {"Al47": "F176 1.78, F170 1.78, F65 1.78, F147 1.81, F194 1.84, F146 1.84", "Al193": "F181 1.83, F194 1.85, F195 1.85, F183 1.86, Cl196 2.06", "F194": "Al47 1.84, Al193 1.85"}, "bader_charges_e": {"Al47": 2.66, "Al193": 2.6, "F194": -0.89}, "gap_eV": {"r²SCAN+rVV10": 5.61, "HSE06-D3(BJ)": 6.56}, "band_edges_from_the_vacuum_eV": {"r²SCAN+rVV10": {"highest_filled": -8.82, "lowest_empty": -3.21}, "HSE06-D3(BJ)": {"highest_filled": -9.51, "lowest_empty": -2.95}}, "dipole_e_Å": 0.24}, {"state": "the arriving gas", "is": "a molecule of AlC₂H₆Cl", "lengths_Å": {"Al197–Cl198": 2.11}, "bonded_neighbours_Å": {"Al197": "C203 1.94, C199 1.94, Cl198 2.11", "Cl198": "Al197 2.11"}, "bader_charges_e": {"Al197": 2.36, "Cl198": -0.85}, "homo_lumo_gap_eV": {"r²SCAN+rVV10": 5.82, "HSE06-D3(BJ)": 6.49}}, {"state": "the adsorbed complex", "is": "a minimum off the path, the lowest that was found with the gas whole, which may lie at another site", "energy_eV": -2.21, "lengths_Å": {"Al197–Cl198": 2.29, "Al197–F179": 1.83, "Cl198–Al17": 2.32}, "bonded_neighbours_Å": {"Al17": "F106 1.77, F105 1.79, F152 1.82, F138 1.82, F107 1.83, Cl198 2.32", "F179": "Al30 1.76, Al197 1.83", "Al197": "F179 1.83, C199 1.93, C203 1.94, Cl198 2.29", "Cl198": "Al197 2.29, Al17 2.32"}, "bader_charges_e": {"Al17": 2.64, "F179": -0.91, "Al197": 2.43, "Cl198": -0.83, "sum over the atoms from the gas": 0.09}, "gap_eV": {"r²SCAN+rVV10": 4.39, "HSE06-D3(BJ)": 5.28}, "dipole_e_Å": 0.61, "other_bonds_since_the_reactants": "Al17–Cl198 and F179–Al197 formed"}, {"state": "the path's start", "is": "a minimum", "energy_eV": -2.02, "lengths_Å": {"Cl198–Al193": 5.62, "Al197–F194": 4.54, "Al197–Cl198": 2.35, "F194–Al47": 1.84, "F194–Al193": 1.86}, "other_bonds_since_the_reactants": "Al42–Cl198 and F184–Al197 formed"}, {"state": "saddle 1", "is": "a saddle", "energy_eV": -0.27, "lengths_Å": {"Cl198–Al193": 2.47, "Al197–F194": 3.0, "Al197–Cl198": 2.33, "F194–Al47": 1.71, "F194–Al193": 2.45}, "angles_deg": {"Al197–Cl198–Al193": 130, "F194–Al193–Cl198": 66, "Cl198–Al197–F194": 59, "Al47–F194–Al197": 124, "Al193–F194–Al197": 105}, "imaginary_wavenumber_per_cm": 94, "bonded_neighbours_Å": {"Al47": "F194 1.71, F170 1.78, F147 1.80, F65 1.80, F176 1.81, F146 1.85", "Al193": "F181 1.82, F183 1.86, F195 1.96, Cl196 2.10, Cl198 2.47", "F194": "Al47 1.71", "Al197": "F184 1.92, C199 1.93, C203 1.94, Cl198 2.33", "Cl198": "Al197 2.33, Al193 2.47"}, "bader_charges_e": {"Al47": 2.66, "Al193": 2.58, "F194": -0.89, "Al197": 2.42, "Cl198": -0.84}, "gap_eV": {"r²SCAN+rVV10": 3.86, "HSE06-D3(BJ)": 4.75}, "dipole_e_Å": 0.25, "other_bonds_since_the_reactants": "F184–Al197 formed"}, {"state": "intermediate 1", "is": "a minimum", "energy_eV": -1.57, "lengths_Å": {"Cl198–Al193": 2.18, "Al197–F194": 1.82, "Al197–Cl198": 2.82, "F194–Al47": 1.75, "F194–Al193": 3.59}, "other_bonds_since_the_reactants": "F184–Al197 formed"}, {"state": "intermediate 2", "is": "a minimum", "energy_eV": -1.06, "lengths_Å": {"Cl198–Al193": 2.27, "Al197–F194": 1.83, "Al197–Cl198": 2.31, "F194–Al47": 1.78, "F194–Al193": 3.57}}, {"state": "saddle 2", "is": "a saddle", "energy_eV": 0.5, "lengths_Å": {"Cl198–Al193": 2.21, "Al197–F194": 1.69, "Al197–Cl198": 2.48, "F194–Al47": 2.94, "F194–Al193": 4.66}, "angles_deg": {"Al197–Cl198–Al193": 131, "F194–Al193–Cl198": 24, "Cl198–Al197–F194": 81, "Al47–F194–Al197": 122, "Al193–F194–Al197": 66}, "imaginary_wavenumber_per_cm": 76, "bonded_neighbours_Å": {"Al47": "F65 1.73, F176 1.74, F147 1.75, F170 1.76, F146 1.80", "Al193": "F195 1.81, F183 1.89, F181 1.93, Cl196 2.09, Cl198 2.21", "F194": "Al197 1.69", "Al197": "F194 1.69, C203 1.93, C199 1.98, Cl198 2.48", "Cl198": "Al193 2.21, Al197 2.48"}, "bader_charges_e": {"Al47": 2.66, "Al193": 2.57, "F194": -0.89, "Al197": 2.44, "Cl198": -0.83}, "gap_eV": {"r²SCAN+rVV10": 3.74, "HSE06-D3(BJ)": 4.6}, "dipole_e_Å": 0.09}, {"state": "intermediate 3", "is": "a minimum", "energy_eV": -0.13, "lengths_Å": {"Cl198–Al193": 2.41, "Al197–F194": 1.66, "Al197–Cl198": 2.76, "F194–Al47": 3.98, "F194–Al193": 5.27}, "other_bonds_since_the_reactants": "Al47–Cl198 formed"}, {"state": "the path's end", "is": "a minimum", "energy_eV": -2.49, "lengths_Å": {"Cl198–Al193": 2.37, "Al197–F194": 1.82, "Al197–Cl198": 4.54, "F194–Al47": 4.88, "F194–Al193": 5.48}, "bonded_neighbours_Å": {"Al47": "F176 1.78, F170 1.78, F65 1.79, F147 1.81, F146 1.82, Cl198 2.31", "Al193": "F195 1.83, F181 1.84, F183 1.86, Cl196 2.07, Cl198 2.37", "F194": "Al16 1.80, Al197 1.82", "Al197": "F194 1.82, F178 1.84, C199 1.93, C203 1.93", "Cl198": "Al47 2.31, Al193 2.37"}, "bader_charges_e": {"Al47": 2.64, "Al193": 2.57, "F194": -0.91, "Al197": 2.46, "Cl198": -0.8}, "gap_eV": {"r²SCAN+rVV10": 4.28, "HSE06-D3(BJ)": 5.17}, "dipole_e_Å": 0.57, "other_bonds_since_the_reactants": "Al16–F194, Al47–Cl198 and F178–Al197 formed"}, {"state": "the surface after the step", "is": "a minimum", "lengths_Å": {"Cl198–Al193": 2.35}, "bonded_neighbours_Å": {"Al47": "F176 1.77, F65 1.78, F170 1.78, F147 1.82, F146 1.83, Cl198 2.32", "Al193": "F195 1.83, F181 1.84, F183 1.86, Cl196 2.07, Cl198 2.35", "Cl198": "Al47 2.32, Al193 2.35"}, "bader_charges_e": {"Al47": 2.64, "Al193": 2.57, "Cl198": -0.8}, "gap_eV": {"r²SCAN+rVV10": 5.53, "HSE06-D3(BJ)": 6.46}, "band_edges_from_the_vacuum_eV": {"r²SCAN+rVV10": {"highest_filled": -8.73, "lowest_empty": -3.2}, "HSE06-D3(BJ)": {"highest_filled": -9.41, "lowest_empty": -2.95}}, "dipole_e_Å": 0.25, "other_bonds_since_the_reactants": "Al47–Cl198 formed"}, {"state": "the leaving gas", "is": "a molecule of AlC₂H₆F", "lengths_Å": {"Al197–F194": 1.66}, "bonded_neighbours_Å": {"F194": "Al197 1.66", "Al197": "F194 1.66, C203 1.94, C199 1.94"}, "bader_charges_e": {"F194": -0.89, "Al197": 2.41}, "homo_lumo_gap_eV": {"r²SCAN+rVV10": 6.16, "HSE06-D3(BJ)": 6.67}}]}, "structures": {"about": "Positions in Å of the reacting groups and the atoms that hold them, with the vacuum along +z. The minima and saddles are r²SCAN+rVV10's. The slab is periodic in its plane, so two bonded atoms may be printed a cell apart.", "the path's start": "Al16 -2.96 3.90 14.63; Al42 3.74 -3.15 14.75; Al47 0.42 0.40 14.74; F65 -1.29 0.09 15.18; F146 2.16 0.64 14.23; F147 -0.01 0.44 12.99; F170 0.03 2.13 14.66; F176 0.64 -1.38 14.71; F178 -3.39 0.88 16.48; F181 3.47 0.83 16.37; F183 1.03 3.36 16.57; F184 0.49 -2.93 16.69; Al193 2.30 2.08 17.00; F194 1.05 0.83 16.41; F195 3.58 3.25 16.40; Cl196 2.34 2.04 19.07; Al197 1.68 -3.36 18.05; Cl198 3.80 -3.34 17.05; C199 1.72 -1.78 19.17; H200 0.77 -1.63 19.70; H201 2.50 -1.85 19.93; H202 1.91 -0.88 18.59; C203 1.17 -5.17 18.53; H204 0.20 -5.17 19.03; H205 1.10 -5.83 17.66; H206 1.89 -5.63 19.20", "saddle 1": "Al16 -2.92 3.87 14.64; Al42 3.71 -3.07 14.51; Al47 0.41 0.35 14.65; F65 -1.31 0.00 15.03; F146 2.18 0.62 14.17; F147 -0.02 0.52 12.91; F170 0.05 2.09 14.65; F176 0.68 -1.42 14.38; F178 -3.35 0.90 16.44; F181 3.44 0.88 16.37; F183 1.11 3.12 16.61; F184 0.27 -2.51 16.59; Al193 2.45 2.06 17.34; F194 0.90 0.48 16.28; F195 3.69 3.25 16.39; Cl196 2.81 3.09 19.13; Al197 0.47 -1.68 18.32; Cl198 1.98 0.04 18.70; C199 -1.31 -0.97 18.55; H200 -2.07 -1.75 18.42; H201 -1.44 -0.57 19.56; H202 -1.56 -0.17 17.86; C203 1.36 -3.16 19.20; H204 0.72 -4.05 19.22; H205 2.29 -3.45 18.71; H206 1.61 -2.92 20.24", "saddle 2": "Al16 -2.88 3.85 14.67; Al42 3.70 -3.03 14.55; Al47 0.33 0.32 14.60; F65 -1.36 0.02 14.84; F146 2.11 0.59 14.53; F147 0.08 0.71 12.92; F170 0.20 1.99 15.16; F176 0.66 -1.38 14.52; F178 -3.49 0.80 16.41; F181 3.58 1.12 16.46; F183 1.35 3.61 16.64; F184 0.05 -2.80 16.60; Al193 2.76 2.60 17.39; F194 -1.00 -0.14 17.19; F195 3.94 3.50 16.35; Cl196 3.48 3.37 19.19; Al197 -1.10 1.08 18.36; Cl198 1.36 1.03 18.08; C199 -1.76 2.82 17.68; H200 -2.72 3.04 18.15; H201 -1.10 3.68 17.84; H202 -1.93 2.67 16.62; C203 -1.35 0.51 20.19; H204 -2.40 0.30 20.39; H205 -0.79 -0.40 20.41; H206 -1.03 1.28 20.90", "the path's end": "Al16 -2.92 3.82 14.85; Al42 3.69 -3.05 14.53; Al47 0.45 0.33 14.71; F65 -1.27 -0.03 15.05; F146 2.20 0.65 14.32; F147 0.04 0.58 12.96; F170 0.10 2.07 14.83; F176 0.73 -1.40 14.42; F178 -3.14 0.77 16.56; F181 3.60 0.98 16.40; F183 1.16 3.44 16.59; F184 -0.03 -2.69 16.52; Al193 2.49 2.26 17.13; F194 -2.85 3.40 16.60; F195 3.74 3.39 16.41; Cl196 2.75 2.42 19.18; Al197 -3.19 2.10 17.83; Cl198 0.95 0.47 16.96; C199 -5.03 2.08 18.41; H200 -5.25 1.13 18.92; H201 -5.26 2.88 19.13; H202 -5.76 2.20 17.61; C203 -1.63 2.02 18.97; H204 -1.35 0.99 19.23; H205 -0.74 2.48 18.53; H206 -1.82 2.54 19.91"}, "notes_on_the_results": {"doubts": ["Al197–Cl198 parted between intermediate 3 and the path's end, where no saddle was located, so the saddles given are those of other parts of the step.", "Intermediate 2 lies 0.51 eV above intermediate 1. No path up to it was converged, so a higher saddle may lie there.", "DFT also converged a saddle 2.05 eV lower, on a proposed path that it didn't follow. That may belong to only a part of the step or lead to a poorer product, or the barrier may be that much lower."]}, "run_times": ["search for low forms with the learned potential PET-MAD and D3(BJ), 5 runs (192 to 196 atoms): 1,807 to 7,269 s each on 16 vCPUs (AMD EPYC, Intel Xeon).", "r²SCAN+rVV10 relaxation, with the learned potential PET-MAD choosing the steps, 14 runs (196 to 206 atoms): 86 to 349 s each on 16 vCPUs (AMD EPYC, Intel Xeon).", "r²SCAN+rVV10 single point, with a search for lower electronic states, 21 runs (196 to 206 atoms): 96 to 814 s each on 16 vCPUs (AMD EPYC, AMD EPYC 9755, Intel Xeon, Intel Xeon 6975P-C).", "search for a molecule's low forms with the learned potential OrbMol-v2, 2 runs (10 atoms): 18 to 21 s each on 8 vCPUs (AMD EPYC).", "search for the step's paths with the learned potential PET-MAD and D3(BJ) (206 atoms): 10,356 s on 16 vCPUs (Intel Xeon).", "r²SCAN+rVV10 relaxation of a molecule in the DFT code, with the learned potential PET-MAD choosing the steps, 3 runs (10 atoms): 19 to 24 s each on 8 vCPUs (AMD EPYC).", "r²SCAN+rVV10 single point of a molecule in the DFT code, with a search for lower electronic states, 5 runs (10 atoms): 26 to 54 s each on 8 vCPUs (AMD EPYC).", "r²SCAN+rVV10 search for saddles and their ends in the DFT code, with the learned potential PET-MAD choosing the steps (206 atoms): 10,973 s on 16 vCPUs (AMD EPYC).", "rev-vdW-DF2 single point of a molecule in the DFT code, with a search for lower electronic states, 4 runs (10 atoms): 18 to 37 s each on 8 vCPUs (AMD EPYC).", "RPBE single point of a molecule in the DFT code, with a search for lower electronic states, 4 runs (10 atoms): 11 to 16 s each on 8 vCPUs (AMD EPYC).", "HSE06-D3(BJ) single point of a molecule in the DFT code, with a search for lower electronic states, 4 runs (10 atoms): 26 to 37 s each on 8 vCPUs (AMD EPYC).", "ωB97M-V single point of a molecule in the DFT code, with a search for lower electronic states, 2 runs (10 atoms): 50 to 64 s each on 8 vCPUs (AMD EPYC).", "rev-vdW-DF2 single point, with a search for lower electronic states, 4 runs (196 atoms): 74 to 115 s each on 16 vCPUs (AMD EPYC).", "RPBE single point, with a search for lower electronic states, 4 runs (196 atoms): 58 to 109 s each on 16 vCPUs (AMD EPYC, Intel Xeon).", "HSE06-D3(BJ) single point, with a search for lower electronic states, 3 runs (196 atoms): 17 to 23 s each on one H200.", "ωB97M-V single point, with a search for lower electronic states, 3 runs (196 atoms): 43 to 52 s each on one H200.", "rev-vdW-DF2 single points on 5 structures in the DFT code, with a search for lower electronic states (206 atoms): 634 s on 16 vCPUs (Intel Xeon 6975P-C).", "RPBE single points on 5 structures in the DFT code, with a search for lower electronic states (206 atoms): 910 s on 16 vCPUs (Intel Xeon).", "HSE06-D3(BJ) single points on 5 structures in the DFT code, with a search for lower electronic states (206 atoms): 99 s on one H100.", "ωB97M-V single points on 5 structures in the DFT code, with a search for lower electronic states (206 atoms): 235 s on one H100.", "r²SCAN+rVV10 force constants by finite differences in the DFT code, 6 runs (196 to 206 atoms): 954 to 4,914 s each on 16 vCPUs (AMD EPYC, Intel Xeon).", "r²SCAN+rVV10 force constants by finite differences in the DFT code, 2 runs (10 atoms): 103 to 108 s each on 8 vCPUs (AMD EPYC).", "search for bound states with the learned potential PET-MAD and D3(BJ) (206 atoms): 595 s on 16 vCPUs (Intel Xeon).", "search for low forms with the learned potential PET-MAD and D3(BJ) (196 atoms): 4,768 s on 32 vCPUs (AMD EPYC).", "HSE06-D3(BJ) single point, with a search for lower electronic states (196 atoms): 584 s on 16 vCPUs (Intel Xeon).", "ωB97M-V single point, with a search for lower electronic states (196 atoms): 2,451 s on 16 vCPUs (Intel Xeon).", "r²SCAN+rVV10 relaxation of a molecule in the DFT code, with the learned potential OrbMol-v2 choosing the steps, 2 runs (10 atoms): 19 to 28 s each on 16 vCPUs (AMD EPYC).", "a run of the DFT code that needed more memory, 2 runs (10 atoms): 33 to 49 s each on 8 vCPUs (AMD EPYC).", "ωB97M-V single point of a molecule in the DFT code, with a search for lower electronic states, 2 runs (10 atoms): 17 to 19 s each on one H200."]}